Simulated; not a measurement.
{"step": "SiHCl3* → SiCl3* + H*", "covered_by": "Si*, 14 in the cell, or 13.4 a nm²", "face": "δ-Ni₂Si(100)", "about": "Part of a network of reactions for the thermal atomic layer deposition of Ni2Si on itself. The slab was cut from the crystal at rev-vdW-DF2's lattice (a = 5.016, b = 3.715, c = 7.040 Å), and is 6.9 Å thick, with its lowest 44% of atoms held and Ni outermost. In rev-vdW-DF2 it had the lowest surface energy, by only 1 to 3%, of 57 endings of 9 low-index faces that aren't polar, each in its smallest cell, at chemical potentials midway between those of the film's equilibria with its two neighbouring solids. In rev-vdW-DF2's tests of this slab with Cl, CO and an adatom, a finer k-mesh than the energies' moved an energy of adsorption by up to 0.007 eV (0.5%), a wider cell (where the site was the same) by 0.009 eV (0.7%), and more held layers by 0.07 eV (5.0%), where the percentages are of those energies' mean size. The film is taken to be this form of the crystal, though it may grow in another, or be amorphous.", "method": "Plane-wave PAW DFT in our DFT code. rev-vdW-DF2 made the structures and vibrations, from starts that learned potentials proposed, and r²SCAN+rVV10, optB88-vdW and RPBE are single points on those structures. optB88-vdW is close kin to rev-vdW-DF2, so their agreement shows little. RPBE has no dispersion, so it binds large fragments too weakly, to the slab and to each other. A star marks what is adsorbed. Energies are electronic, with no zero-point energy unless they say so. PET-MAD ran with D3 dispersion. The slab is Ni48Si24, with its lowest 32 atoms held, in a cell of 1.05 nm² by 25 Å, with a dipole correction. Its k-mesh is 2×2 shifted for structures and 3×3 for energies, which are extrapolated from a Gaussian smearing of 0.2 eV. Each energy had a search for lower electronic states. rev-vdW-DF2's also tested for a magnet, and the other methods have spin only where it found one. In a bond or a structure the slab's atoms are marked (s) and the layer's (l), and z is from the slab's highest atom under the layer alone. Atoms count as bonded within 1.22 times the sum of their covalent radii plus 0.1 Å, and hollows of different stacking aren't told apart. Wavenumbers are with the slab held still, so by the reduced mass the stretch of a bond to one of its atoms is too low, by up to about half where that atom is much the lighter. The layer is held still too, so the stretch of a heavy atom's bond to one of its light atoms can be several times too low. The layer serves as the surface. Its atoms stay near their places in the lowest arrangement found in which all touch the slab, and none of the slab's moves by over about 1.8 Å. Each energy is taken against that layer alone. Whatever the equation names is added to the whole layer. Whether such a layer would form, or last at a process's temperature, isn't tested here. Each reactant and product is at its lowest found, in a cell of its own with the whole layer. But SiHCl3* was sought by landing the free molecule, so a lower form may lie behind a barrier. A path may pass through such a form, and the values still count from the given one.", "the_layer_alone_in_rev-vdW-DF2": {"copies_by_their_bonds": {"Si to 2 Ni": 4, "Si to 3 Ni and 2 Si": 4, "Si to 2 Ni and 1 Si": 2, "Si to 3 Ni and 1 Si": 2, "Si to 1 Ni": 2}, "contacts_of_bonding_length_between_copies": {"Si–Si": 18}}, "search": "The learned potential PET-MAD began 18 scans and 40 guesses with the bonds half made, and refined the lowest. DFT tried 3 of its lowest paths, and a lower one may exist. Moves between sites are taken to be faster than the step.", "known_errors": ["Against 15 barriers of small molecules on Ru, Rh, Ir and NiAl, derived from measurements (three are those of functionals that match molecular beams, one of them RPBE), the mean absolute error was 0.41 eV (46% of the mean size) in rev-vdW-DF2, 0.50 (55%) in r²SCAN+rVV10, 0.35 (39%) in optB88-vdW and 0.16 (18%) in RPBE. On average rev-vdW-DF2 put the 7 from the gas 0.56 eV (77%) too low, the 5 splittings on the surface 0.29 eV (31%) too low and the 3 recombinations 0.28 eV (22%) too high. In rev-vdW-DF2, 29 differences between them of over 0.2 eV (0.87 on average) were 58% off, and 86% had the right sign. So rev-vdW-DF2 missed our pass mark (0.2 eV and 25%, with differences under 50% off and 85% right in sign). RPBE met it. Trends between faces are barely tested. No measured case had a halogen, a precursor or a large ligand, or was on Mo or a silicide.", "That check is of clean faces. Among spectators only two values were checked, water's binding among O on Ru and CO's barrier to burning among O on Rh (with 0.44 of a layer, against the measured 0.5), and the mean absolute error was 0.18 eV (20% of the mean size) in rev-vdW-DF2, 0.33 (37%) in r²SCAN+rVV10, 0.18 (21%) in optB88-vdW and 0.27 (30%) in RPBE. These are too few for a pass.", "A lower arrangement may exist. A fragment that is no step's reactant has seldom had such a start.", "Of 161 random states and tops on covered faces, a search twice as long from another seed found one lower by over 0.1 eV for 29 (18%), by 1.12 eV at most, and only a higher one for 25. It found one for 1 of the 2 that had none.", "In 14 random cases with no spin in the narrower cells, VASP's r²SCAN+rVV10 gave the saddles' heights over their two ends within 0.008 eV of this program's on average (1.0% of their mean size), and 0.04 eV at worst."], "outcome": "The top is a saddle that was converged on DFT's forces, with a negative curvature along its mode. DFT relaxations from its two sides gave the structures before and after it. Those could stop at 0.05 eV/Å, so either may be a shelf and no true minimum.", "top_above_the_reactants_eV": {"covered": {"rev-vdW-DF2": 0.52, "r²SCAN+rVV10": 0.52, "optB88-vdW": 0.63, "RPBE": 0.57, "range": "0.11 eV, 20% of their mean size (0.11 eV without RPBE)"}, "clean": {"rev-vdW-DF2": 0.04, "r²SCAN+rVV10": 0.06, "optB88-vdW": 0.03, "RPBE": 0.06}}, "top_above_the_free_molecule_eV": {"covered": {"rev-vdW-DF2": 0.04, "r²SCAN+rVV10": 0.04, "optB88-vdW": 0.05, "RPBE": 0.85, "range": "0.81 eV, 331% of their mean size (0.01 eV without RPBE)", "signs": "agree"}, "clean": {"rev-vdW-DF2": -1.53, "r²SCAN+rVV10": -1.75, "optB88-vdW": -1.48, "RPBE": -0.56}}, "top_above_the_products_eV": {"covered": {"rev-vdW-DF2": 1.82, "r²SCAN+rVV10": 2.32, "optB88-vdW": 1.81, "RPBE": 1.84, "range": "0.51 eV, 26% of their mean size (0.51 eV without RPBE)"}, "clean": {"rev-vdW-DF2": 0.29, "r²SCAN+rVV10": 0.28, "optB88-vdW": 0.27, "RPBE": 0.29}}, "reaction_energy_eV": {"covered": {"rev-vdW-DF2": -1.3, "r²SCAN+rVV10": -1.8, "optB88-vdW": -1.18, "RPBE": -1.27, "range": "0.62 eV, 45% of their mean size (0.62 eV without RPBE)", "signs": "agree"}, "clean": {"rev-vdW-DF2": -0.25, "r²SCAN+rVV10": -0.22, "optB88-vdW": -0.24, "RPBE": -0.23}}, "rise_of_the_top_from_the_clean_face_eV": {"rev-vdW-DF2": 1.58, "r²SCAN+rVV10": 1.79, "optB88-vdW": 1.53, "RPBE": 1.41, "range": "0.38 eV, 24% of their mean size (0.26 eV without RPBE)", "signs": "agree"}, "rates": {"about": "By transition-state theory, at kT/h over the highest in free energy of the top and the two sides, with no tunnelling, diffusion or count of equivalent paths. Where two fragments meet, a constant is per site, and is to be multiplied by both coverages. The adsorbate's atoms vibrate harmonically on a rigid slab, with imaginary modes and those under 50 cm⁻¹ raised to that, which understates the entropy of what is loosely bound. They leave out the layer's own vibrations and the entropy of its arrangements.", "°C": [200, 300, 400], "forward": {"rev-vdW-DF2_zero_point_change_to_the_top_eV": -0.05, "rev-vdW-DF2_prefactor_over_the_top_at_300_°C_per_s": "8.2e+11", "log10_rate_constant_per_s": {"rev-vdW-DF2": [6.9, 7.8, 8.4], "r²SCAN+rVV10": [6.9, 7.8, 8.4], "optB88-vdW": [5.8, 6.9, 7.6], "RPBE": [6.4, 7.4, 8.1], "range": [1.1, 0.9, 0.8], "range_without_RPBE": [1.1, 0.9, 0.8]}}, "backward": {"rev-vdW-DF2_zero_point_change_to_the_top_eV": -0.03, "rev-vdW-DF2_prefactor_over_the_top_at_300_°C_per_s": "5.1e+12", "log10_rate_constant_per_s": {"rev-vdW-DF2": [-6.4, -3.0, -0.7], "r²SCAN+rVV10": [-11.7, -7.4, -4.4], "optB88-vdW": [-6.3, -2.9, -0.6], "RPBE": [-6.6, -3.2, -0.8], "range": [5.4, 4.5, 3.8], "range_without_RPBE": [5.4, 4.5, 3.8]}}, "from_the_gas": {"about": "Of an ideal gas that is trapped at every collision, and then either leaves or takes this step, on 15 sites a nm².", "collisions_per_site_and_s_at_10_Pa": [6900.0, 6300.0, 5800.0], "log10_chance_per_collision": {"rev-vdW-DF2": [-4.5, -4.3, -4.1], "r²SCAN+rVV10": [-4.4, -4.3, -4.1], "optB88-vdW": [-4.6, -4.3, -4.2], "RPBE": [-13.1, -11.4, -10.2], "range": [8.7, 7.1, 6.1], "range_without_RPBE": [0.2, 0.0, 0.1]}}}, "in_rev-vdW-DF2": {"apart": {"SiHCl3*": "no bond to the slab", "SiCl3*": "Si to 1 Si", "H*": "H to 1 Si"}, "along_the_path": {"before": {"eV_against_the_top_on_the_structures_mesh": -0.53, "parting_Si2–H3_Å": 1.48, "bonded": "no bond to the slab"}, "top": {"eV_against_the_top_on_the_structures_mesh": 0.0, "parting_Si2–H3_Å": 1.55, "bonded": "Si to 1 Si"}, "after": {"eV_against_the_top_on_the_structures_mesh": -0.84, "parting_Si2–H3_Å": 2.93, "bonded": "Si to 1 Si; H to 1 Si"}}, "at_the_top": {"bonds_to_the_slab_Å": {"Si2–Si(l)": [2.66]}, "own_bonds_Å": {"Cl1–Si2": 2.1, "Si2–H3": 1.55, "Si2–Cl4": 2.06, "Si2–Cl5": 2.1}, "bader_charge_e": -0.25, "bader_charges_e": {"Cl1": -0.73, "Si2": 2.5, "H3": -0.57, "Cl4": -0.73, "Cl5": -0.72}, "work_function_eV": {"the_layer_alone": 4.92, "with_it": 5.39}, "wavenumbers_cm-1": "86i 22 30 35 73 97 153 174 207 370 461 536 617 845 1622", "structure_Å": "Cl1 0.00 0.00 4.35; Si2 -1.90 -0.59 3.70; H3 -1.84 0.34 2.46; Cl4 -3.33 0.30 4.88; Cl5 -1.83 -2.63 4.23; Si(l) -3.22 -1.37 1.52"}}, "notes": ["SiHCl3* is bound differently on the clean face (Cl to 1 Ni; Si to 1 Ni; H to 1 Ni), so the two faces' values are of unlike states.", "SiHCl3* is taken as it lands from the gas, with no full bond from its Si to the slab. A form with one may be much lower, and may be the one in which it lands on another face.", "In RPBE the reactant lies above the free molecule at this structure, so barriers and rates from that state mean little there."], "doubts": ["Some of these results are doubtful; see the notes after them."], "notes_on_the_results": {"doubts": ["In rev-vdW-DF2 3 of 5 starts of SiHCl3* on the clean face didn't stay as they were. The lowest of those became SiCl3* + H*, 0.17 eV below the given state, which may be short-lived.", "On PET-MAD 28 of 112 starts of SiHCl3* on the clean face broke up, so it may split as it lands. Its state is only the lowest that stayed whole.", "SiCl3* moves an atom of the slab or the layer by 0.79 Å, so it doesn't simply lie on the face as that was cut.", "H* moves an atom of the slab or the layer by 0.86 Å, so it doesn't simply lie on the face as that was cut.", "The top moves an atom of the slab or the layer by 0.87 Å, so it doesn't simply lie on the face as that was cut."]}, "run_times": ["a search for a fragment's layers with the learned potential PET-MAD (97 atoms): 3,870 s on 16 vCPUs (AMD EPYC).", "anneals by molecular dynamics, and relaxations with a learned potential, and not DFT (86 atoms): 100 s on one shared H100.", "relaxations with a learned potential, and not DFT (86 atoms): 1 s on one shared H100.", "rev-vdW-DF2 relaxation of a slab in our DFT code, 5 runs (86 atoms): 56 to 100 s each on 16 vCPUs (AMD EPYC, Intel Xeon).", "rev-vdW-DF2 single point on a slab in our DFT code, with a search for lower electronic states, 4 runs (86 to 91 atoms): 45 to 583 s each on 16 vCPUs (AMD EPYC, Intel Xeon).", "a search for a fragment's poses with the learned potential PET-MAD (91 atoms): 746 s on 16 vCPUs (Intel Xeon).", "a search for a step's saddles with the learned potential PET-MAD (91 atoms): 1,731 s on 16 vCPUs (Intel Xeon).", "rev-vdW-DF2 search for a saddle and its ends in our DFT code, with the learned potential PET-MAD choosing the steps (91 atoms): 1,405 s on 16 vCPUs (Intel Xeon).", "r²SCAN+rVV10 single point on a slab in our DFT code, with a search for lower electronic states, 2 runs (86 to 91 atoms): 115 to 181 s each on 16 vCPUs (AMD EPYC).", "optB88-vdW single point on a slab in our DFT code, with a search for lower electronic states, 2 runs (86 to 91 atoms): 50 to 66 s each on 16 vCPUs (AMD EPYC, Intel Xeon).", "RPBE single point on a slab in our DFT code, with a search for lower electronic states, 2 runs (86 to 91 atoms): 58 to 60 s each on 16 vCPUs (AMD EPYC, Intel Xeon).", "rev-vdW-DF2 force constants of an adsorbate by finite differences in our DFT code (91 atoms): 648 s on 16 vCPUs (Intel Xeon)."]}